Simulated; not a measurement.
{"formula": "Ba3CaSi2", "space_group": "Ibam", "property": "relaxed structure and formation energy", "method": {"name": "r²SCAN", "program": "dft", "known_error": "On alloys and other crystals with few anions or none in our tests, it missed measured formation enthalpies by 0.05 eV per atom and volumes by 1.5% on average. Its competing phases and elements may have used one too. Put on one zero, their energies agreed within 0.13 meV per atom in nine of ten, but about one magnetic run in fifty ended in another state."}, "notes": ["A learned potential took the relaxation's first steps, and DFT finished it. No distortion of lower symmetry was looked for, except any that an order of spins or orbitals brings, so the crystal may be unstable against one.", "The hull is built from a list of measured and predicted phases of these elements, in the same method. Most of those were relaxed by a learned potential and then loosely by DFT, which in a few left the potential's cell as it was.", "A label such as Ba1 counts that element's sites, in the structure's order.", "The formation energy is relative to bcc Ba, fcc Ca and diamond Si.", "Our list of phases has no other structure of this formula, so none was compared."], "caution": "Some of these results are doubtful; see the notes after them.", "values": {"formation_energy_eV_per_atom": -0.448, "energy_above_hull_meV_per_atom": 44, "cohesive_energy_eV_per_atom": 3.37, "band_gap_eV": 0.15, "gap_is_direct": true, "least_direct_gap_eV": 0.15, "density_g_per_cm3": 3.75, "volume_Å3_per_atom": 37.47, "magnetic_order": "none", "dimensions_of_bonding": 3, "is_polar": false, "nearest_neighbours_Å": {"Ca–Si": 3.09, "Ba–Si": 3.26}, "neighbours": {"Ba1": "4 Si at 3.34 Å, 6 Ba (2 at 3.64 and 4 at 4.19 Å) and 2 Ca at 3.85 Å", "Ba2": "4 Si (1 at 3.26, 1 at 3.49 and 2 at 3.83 Å), 2 Ca at 3.85 Å and 6 Ba (2 at 4.19, 2 at 4.22 and 2 at 4.35 Å) [1 more Si at 4.57 Å]", "Ca": "4 Si at 3.09 Å, 2 Ca at 3.64 Å and 6 Ba at 3.85 Å", "Si": "2 Ca at 3.09 Å and 6 Ba at 3.26 to 3.83 Å [1 more Ba at 4.57 Å]"}, "lowest_mixture_of_other_formulas": [{"formula": "Ba2Si", "space_group": "Pnma", "share_of_atoms": 0.5, "formation_energy_eV_per_atom": -0.448, "structure_is_from": "the Materials Project"}, {"formula": "BaCaSi", "space_group": "Pnma", "share_of_atoms": 0.5, "formation_energy_eV_per_atom": -0.535, "structure_is_from": "the Materials Project"}], "energy_above_that_mixture_meV_per_atom": 44}, "structure": {"cell": {"a": 7.693, "b": 16.066, "c": 7.276}, "sites": [["Ba", "4a", 0, 0, 0.25], ["Ba", "8j", 0.204, 0.313, 0], ["Ca", "4b", 0.5, 0, 0.25], ["Si", "8j", 0.2225, 0.6131, 0]], "relaxed_in": "r²SCAN", "before_relaxation": {"source": "a calculated one from the Alexandria database", "space_group": "Ibam", "cell": {"a": 7.711, "b": 16.122, "c": 7.312}, "sites": [["Ba", "4a", 0, 0, 0.25], ["Ba", "8j", 0.2007, 0.3123, 0], ["Ca", "4b", 0.5, 0, 0.25], ["Si", "8j", 0.2223, 0.6131, 0]]}}, "notes_on_the_results": {"notes": ["With a gap as narrow as this crystal's, r²SCAN can put the wrong valley lowest, as it does in Ge.", "The relaxed crystal is itself among the listed phases, one from Alexandria.", "No moments survive from a start with parallel spins.", "The band gap is direct, at Γ.", "In r²SCAN, a gap as narrow as this crystal's is often half the real one, or less."]}, "run_times": {"relaxation_and_ground_state": ["The learned potential PET-MAD, first guess at the structure, which DFT may not use (12 atoms): 10 s on 4 vCPUs (Intel Xeon).", "r²SCAN single point, 3 runs (12 atoms): from 7 s (32 k-points, light settings) to 22 s (24 k-points, spin-polarised) on 4 vCPUs (AMD EPYC), summing to 41 s.", "r²SCAN relaxation, 2 runs (12 atoms): 7 s (96 k-points, 2 steps) and 13 s (48 k-points, 7 steps) on 16 vCPUs (AMD EPYC).", "r²SCAN single point with band energies (12 atoms, 48 k-points, bands at 54 k-points): 12 s on 16 vCPUs (AMD EPYC).", "r²SCAN single point with band energies, 2 runs (12 atoms, 48 k-points, bands at 4 k-points): 11 s each on 4 vCPUs (AMD EPYC).", "Together these used 13 vCPU-minutes."]}}